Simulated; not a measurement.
{"formula": "Sc3NiIr2Sn3", "space_group": "P-62m", "property": "Mössbauer parameters", "of": {"nucleus": "119Sn"}, "method": {"name": "r²SCAN", "program": "dft", "known_error": "In our tests its isomer shifts missed 27 measured ones by 0.12 mm/s on average, and its splittings were typically a quarter off, and too large for tin(II)."}, "notes": ["The parameters are for atoms at rest. Velocities are for the γ ray of 23.87 keV. The splitting has the sign of eQVzz, for the excited level's tabulated quadrupole moment Q of −132 mb (Stone, IAEA, INDC(NDS)-0833, 2021).", "The isomer shift is against CaSnO₃ or SnO₂, from the density at the nucleus by a straight line that is fitted to the measured shifts of 27 sites. How well it ranks similar crystals hasn't been tested.", "Spin–orbit coupling is left out, which can move the gradients at and beside Ir and Sn. In our tests it moved some heavy elements' by next to nothing, and Bi's in Bi₂Se₃ by over half."], "structure": {"cell": {"a": 7.507, "c": 3.34}, "sites": [["Sc", "3f", 0.3962, 0, 0], ["Ni", "1a", 0, 0, 0], ["Ir", "2d", "1/3", "2/3", 0.5], ["Sn", "3g", 0.733, 0, 0.5]], "relaxed_in": "r²SCAN", "starting_structure": "a calculated one from the Open Quantum Materials Database"}, "values": {"sites": {"Sn": {"isomer_shift_mm_per_s": 1.61, "quadrupole_splitting_mm_per_s": -1.02, "Vzz_1e21_V_per_m2": 11.5, "asymmetry": 0.69, "Vzz_axis": "along c"}}}, "ground_state": {"method": "r²SCAN", "program": "dft", "energy_above_hull_meV_per_atom": 0, "magnetic_order": "none"}, "notes_on_the_results": {"notes": ["By Löwdin's projections, Sn's valence shell holds 1.39 s and 3.09 p electrons, of which the p orbital along the axis of Vzz holds 0.93 electrons, and the two across it 1.08 each on average. These counts move charge from anions to cations, so they compare only between sites with like neighbours, and to about 0.03 electron. In our tests an imbalance of under 0.2 electron followed the gradient poorly. In a few test crystals an s electron was worth about +3.6 mm/s of shift, and a p electron −0.4."]}, "run_times": {"this_property": ["r²SCAN single point with electric field gradients (9 atoms, 2,904 k-points): 21 s on 16 vCPUs (AMD EPYC).", "r²SCAN single point with electric field gradients (9 atoms, 1,539 k-points): 45 s on 4 vCPUs (AMD EPYC).", "r²SCAN single point (9 atoms, 735 k-points): 34 s on 4 vCPUs (AMD EPYC).", "Together these used 11 vCPU-minutes."]}}